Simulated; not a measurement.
{"formula": "Ba6N3HBr2", "space_group": "P-3m1", "property": "spin–orbit splittings at the band edges", "method": {"name": "r²SCAN with spin–orbit coupling", "program": "dft", "known_error": "In our tests on 11 semiconductors with no atom heavier than tellurium, r²SCAN's split-off energies were typically 5% under the measured ones (in Carrier and Wei, arXiv:cond-mat/0403409), while its gaps are usually too narrow, and its spin splittings have had only one test against measurement (Sakano et al., arXiv:1205.3005)."}, "notes": ["The bands, and so the gap, were made self-consistent with spin–orbit coupling, with no atom moved.", "The crystal has an inversion, which with time reversal keeps every level twofold, so no band's spins are split.", "The remaining notes are on the crystal's structure and ground state.", "The gap in r²SCAN+rVV10 is typically 20 to 30% too narrow, by our tests."], "structure": {"cell": {"a": 4.07, "c": 22.581}, "sites": [["Ba", "2c", 0, 0, 0.2859], ["Ba", "2d", "1/3", "2/3", 0.0652], ["Ba", "2d", "1/3", "2/3", 0.5835], ["N", "1a", 0, 0, 0], ["N", "2d", "1/3", "2/3", 0.3507], ["H", "1b", 0, 0, 0.5], ["Br", "2d", "1/3", "2/3", 0.8245]], "relaxed_in": "r²SCAN+rVV10", "starting_structure": "a calculated one, made by putting other elements into a structure from the Materials Project or the Crystallography Open Database and relaxing it with the learned potential PET-OMat"}, "values": {"r²SCAN_gap_without_the_coupling_eV": 1.29, "r²SCAN_gap_with_the_coupling_eV": 1.28, "valence_top_at": "L", "conduction_bottom_at": "M", "valence_spin_splitting_meV": 0, "valence_spin_splitting_coefficient_α_eV_Å": 0, "conduction_spin_splitting_meV": 0, "conduction_spin_splitting_coefficient_α_eV_Å": 0}, "ground_state": {"method": "r²SCAN+rVV10", "program": "dft", "energy_above_hull_meV_per_atom": 9, "magnetic_order": "none"}, "notes_on_the_results": {"notes": ["Without the coupling, neither edge is a threefold level that lies clear of the other bands, so no split-off energy is given."]}, "run_times": {"this_property": ["r²SCAN single point, 2 runs (12 atoms): 11 s (36 k-points) and 12 s (144 k-points) on 4 vCPUs (Intel Xeon).", "r²SCAN single point with band energies, 3 runs (12 atoms, 36 k-points): from 14 s (bands at 33 k-points) to 18 s (bands at 15 k-points) on 4 vCPUs (Intel Xeon), summing to 46 s.", "r²SCAN+SOC single point with band energies (12 atoms, 36 k-points, with a search for the band edges over many further k-points): 5 s on 16 vCPUs (AMD EPYC).", "Together these used 5.9 vCPU-minutes."]}}